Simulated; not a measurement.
{"material": "amorphous SiO₂/largely crystalline HfO₂ with an oxide layer of 75% Al and 25% Nb", "family": "dipole layers between amorphous silica and largely crystalline hafnia", "design": {"dopant": "Nb", "codopant": "Al", "share": 75}, "added_cations_1e14_per_cm2": {"Al": 5.44, "Nb": 1.81}, "method": "Learned potentials made this structure. NEP89 quenched the two films, and PET-MAD relaxed them, and then, with every mass set to 25 u, melted the middle of the stack at 5000 K, held it at 3200 K for 4.5 ps, cooled it to 1400 K in 9 ps and then to 100 K, and relaxed it. r²SCAN at 500 eV (PAW, Γ point, dipole correction) then relaxed it for up to 12 steps, towards 0.12 eV/Å. Atoms tagged 0 stayed where the potentials put them, and those tagged 2 moved as one body. The undoped stacks' and crystalline oxides' values were calculated beforehand in the DFT code, with the same PAW files. A threshold shift is the vacuum step of a blank, which is the same stack with a layer of HfO₂, less this stack's.", "check_against_measurements": "This method missed its check: for six elements, differences between mean shifts were 0.32 V off, where 0.25 was allowed and predicting no change gives 0.44. That supports a large change's direction, and not its size. The other quantities are unchecked. Measured with Al alone, in other stacks: +40 mV for each 10¹⁴/cm² (Suarez-Segovia et al., IEEE Electron Device Letters), and +0.12 V for 0.56 nm of its oxide (Zheng et al., IEEE Transactions on Electron Devices, 2022). No measured shift was compared for Nb.", "limits": "There is no silicon channel, gate metal or fixed charge, and the layer was put at the interface by hand. The potentials have no explicit long-range electrostatics. PET-MAD's energies favour large dipoles more than r²SCAN's do, so it probably exaggerates differences between layers. The slab's free faces can set its gap. The melt's height is fixed by an assumed volume for each oxide, which the added thickness mostly repeats.", "note": "This is one small glass. Its step scatters from glass to glass by 0.6 to 1.2 V, depending on the layer, so only the mean of many is a prediction. A state's shares are as the DFT code divides it among the atoms, and another division would give other shares.", "zero_of_the_shifts": "The blank only adds HfO₂ to HfO₂, which should shift nothing, yet its vacuum step lies 0.26 ± 0.05 V from that of the stack with no layer, for an unknown cause. So the zero of these shifts is unsure by about that much, and those from the blank were mostly more negative than the measured ones.", "threshold_shift_of_all_cells_V": {"mean": 0.291, "standard_error": 0.074, "cells": 128, "mean_from_the_stack_with_no_layer": 0.556}, "r2SCAN": {"vacuum_step_hafnia_less_silica_eV": -2.567, "slab_gap_eV": 3.248, "highest_filled_state_shares": {"Si": 0.01, "O": 0.95, "Hf": 0.0, "Al": 0.04, "Nb": 0.0}, "lowest_empty_state_shares": {"Si": 0.0, "O": 0.32, "Hf": 0.15, "Al": 0.0, "Nb": 0.52}, "threshold_shift_V": 0.655, "largest_force_left_eV_per_angstrom": 0.116, "dopants": {"Al": {"effective_coordination_number": 4.18, "oxygen_bond_angstrom": 1.796, "share_of_its_oxygens_on_Si": 0.43, "share_of_its_oxygens_on_Hf": 0.48}, "Nb": {"effective_coordination_number": 4.61, "oxygen_bond_angstrom": 1.932, "share_of_its_oxygens_on_Si": 0.22, "share_of_its_oxygens_on_Hf": 0.56}}, "Si_O_Si_bridges": 40, "oxygens_on_one_Si": 16, "O_O_bonds": 0}, "structure_from_the_learned_potentials": {"cell_angstrom": [10.5, 10.5, 29.0], "elements": "Si Si O O O O Si Si O Si Si Si O O Si O O O O O Si Si Si O Si Si O O Si Si O Si O O O O O Si Si O O O O O O O O O O O Si O Si O O O Si O O O Si O O O O O O O O Si Si O O O O O O O O Hf Hf O Hf Hf O O Hf O O Hf Hf O O O Hf O O O O O O O Hf O O Hf Hf Hf Hf O O Hf Hf O O O Hf Hf O O O O O O Hf O O Hf Hf O O O O Hf O O Hf O O O Hf O Hf O Al O O O O O O O Al O Al O Al Nb O O Al Nb O O Al O", "tags": "0101000101110111110101010110000011101111000110111011010110100001100110101222221122222221122112121212111111122221122122211121221212122111112211111111111111111111111111", "positions_angstrom": [[0.085, 1.847, 6.4], [1.005, 8.07, 9.39], [5.733, 1.923, 9.062], [2.215, 0.741, 10.631], [9.48, 2.924, 5.769], [9.494, 8.159, 6.34], [8.336, 3.964, 6.396], [3.987, 6.001, 13.109], [6.788, 7.422, 6.11], [3.254, 1.764, 11.224], [6.962, 1.22, 9.858], [3.28, 8.833, 13.293], [6.843, 3.628, 5.821], [5.395, 3.163, 13.075], [4.894, 7.764, 11.168], [6.791, 3.83, 15.358], [4.332, 6.301, 11.548], [10.183, 0.594, 12.07], [8.656, 5.58, 6.291], [1.713, 8.77, 15.545], [0.212, 9.227, 6.691], [10.406, 4.984, 14.218], [4.4, 2.756, 8.667], [10.147, 5.112, 12.624], [8.275, 7.118, 6.772], [8.902, 7.089, 9.773], [1.095, 8.72, 10.819], [4.267, 8.167, 5.328], [3.259, 9.254, 6.079], [3.869, 7.798, 8.447], [1.657, 8.867, 5.968], [5.261, 3.991, 6.082], [9.127, 4.837, 15.166], [8.403, 5.834, 10.631], [4.837, 9.319, 16.882], [4.216, 2.88, 5.457], [6.398, 7.964, 11.675], [7.423, 9.153, 11.262], [7.802, 4.828, 16.126], [3.667, 2.93, 10.127], [1.594, 2.156, 5.851], [10.28, 0.24, 6.204], [2.362, 7.375, 8.875], [4.926, 7.981, 9.603], [2.896, 4.824, 13.156], [8.092, 7.309, 8.392], [8.389, 1.422, 9.153], [1.831, 9.677, 13.188], [7.083, 1.902, 11.336], [3.715, 9.208, 7.649], [8.951, 4.598, 11.521], [8.733, 8.444, 10.65], [5.203, 6.975, 6.008], [7.769, 4.267, 12.552], [8.313, 3.641, 7.976], [7.654, 9.96, 12.634], [1.178, 10.054, 14.737], [0.012, 2.103, 8.001], [10.447, 6.84, 9.398], [4.516, 6.73, 7.447], [3.172, 1.799, 6.128], [5.078, 5.465, 5.382], [3.427, 1.845, 7.739], [2.562, 2.338, 12.6], [9.514, 3.526, 10.349], [3.462, 0.288, 5.571], [4.916, 3.97, 7.694], [4.584, 0.979, 11.835], [6.757, 10.131, 10.13], [9.313, 2.744, 8.87], [2.496, 3.4, 13.766], [0.502, 9.185, 8.309], [7.831, 1.465, 14.026], [4.391, 4.275, 21.859], [1.915, 2.519, 23.616], [4.724, 6.024, 23.67], [9.973, 2.517, 23.671], [1.915, 6.022, 23.617], [5.915, 1.557, 17.466], [1.538, 4.252, 19.559], [3.281, 9.521, 22.143], [7.164, 9.523, 23.615], [5.869, 7.77, 23.245], [0.617, 4.267, 23.246], [4.391, 0.772, 21.86], [1.863, 7.772, 21.658], [0.616, 7.768, 23.245], [0.431, 7.924, 17.715], [8.265, 0.617, 18.033], [0.619, 0.768, 23.246], [8.532, 9.52, 22.143], [0.837, 5.988, 15.202], [7.79, 6.05, 19.976], [9.643, 0.769, 21.858], [4.4, 2.628, 18.486], [7.114, 7.768, 21.658], [3.062, 9.71, 20.068], [1.915, 9.52, 23.616], [8.304, 9.525, 20.024], [7.165, 6.023, 23.618], [4.22, 9.612, 14.316], [0.321, 0.7, 17.953], [6.982, 4.268, 19.459], [3.379, 0.7, 18.005], [5.722, 9.656, 19.434], [1.865, 4.336, 16.309], [1.554, 7.645, 19.563], [3.28, 6.024, 22.144], [5.866, 0.77, 23.246], [4.723, 9.52, 23.67], [7.161, 2.52, 23.615], [6.543, 8.145, 16.523], [9.687, 9.514, 18.316], [9.974, 6.018, 23.668], [1.864, 4.271, 21.66], [5.8, 2.479, 19.9], [8.53, 2.518, 22.144], [8.531, 6.019, 22.143], [4.721, 2.524, 23.672], [3.19, 7.924, 18.4], [0.518, 2.495, 19.739], [2.815, 3.752, 17.971], [9.641, 4.266, 21.86], [0.507, 9.456, 19.813], [3.281, 2.523, 22.143], [7.113, 0.77, 21.659], [8.309, 2.605, 19.81], [5.866, 4.272, 23.247], [9.607, 2.427, 18.125], [7.111, 4.272, 21.66], [8.897, 2.178, 16.242], [1.864, 0.773, 21.658], [9.642, 7.77, 21.856], [6.986, 7.893, 19.584], [0.365, 3.943, 17.574], [3.11, 5.892, 19.906], [6.926, 0.801, 19.518], [3.076, 2.413, 20.046], [4.392, 7.772, 21.857], [9.973, 9.518, 23.67], [1.734, 0.762, 19.528], [7.222, 6.355, 16.031], [4.002, 0.364, 15.824], [5.642, 7.171, 18.24], [4.037, 6.239, 18.354], [8.026, 4.27, 17.681], [3.901, 8.864, 11.815], [3.18, 7.28, 13.735], [0.924, 3.658, 14.387], [3.196, 3.226, 15.231], [0.541, 5.941, 19.662], [5.364, 5.762, 13.88], [6.462, 4.422, 13.7], [8.007, 8.274, 17.873], [4.109, 9.47, 18.582], [5.526, 1.269, 14.905], [9.064, 0.32, 13.317], [7.313, 1.247, 15.955], [5.183, 4.614, 18.533], [7.365, 9.866, 15.817], [1.07, 10.285, 11.517], [6.068, 1.519, 12.874], [2.108, 0.761, 15.278], [2.737, 6.081, 16.903], [1.451, 7.298, 16.348], [10.096, 10.227, 14.655]]}, "structure_after_r2SCAN": {"cell_angstrom": [10.5, 10.5, 29.0], "elements": "Si Si O O O O Si Si O Si Si Si O O Si O O O O O Si Si Si O Si Si O O Si Si O Si O O O O O Si Si O O O O O O O O O O O Si O Si O O O Si O O O Si O O O O O O O O Si Si O O O O O O O O Hf Hf O Hf Hf O O Hf O O Hf Hf O O O Hf O O O O O O O Hf O O Hf Hf Hf Hf O O Hf Hf O O O Hf Hf O O O O O O Hf O O Hf Hf O O O O Hf O O Hf O O O Hf O Hf O Al O O O O O O O Al O Al O Al Nb O O Al Nb O O Al O", "tags": "0101000101110111110101010110000011101111000110111011010110100001100110101222221122222221122112121212111111122221122122211121221212122111112211111111111111111111111111", "positions_angstrom": [[0.085, 1.847, 6.4], [1.006, 8.072, 9.384], [5.733, 1.923, 9.062], [2.212, 0.774, 10.583], [9.48, 2.924, 5.769], [9.494, 8.159, 6.34], [8.336, 3.964, 6.396], [3.973, 6.071, 13.086], [6.788, 7.422, 6.11], [3.237, 1.803, 11.181], [6.963, 1.231, 9.844], [3.27, 8.916, 13.215], [6.843, 3.628, 5.821], [5.378, 3.23, 13.015], [4.898, 7.802, 11.14], [6.82, 3.926, 15.308], [4.316, 6.349, 11.528], [10.169, 0.628, 11.981], [8.656, 5.58, 6.291], [1.712, 8.877, 15.468], [0.212, 9.227, 6.691], [10.439, 5.06, 14.144], [4.4, 2.756, 8.667], [10.162, 5.155, 12.557], [8.275, 7.118, 6.772], [8.896, 7.099, 9.767], [1.107, 8.723, 10.816], [4.267, 8.167, 5.328], [3.259, 9.254, 6.079], [3.869, 7.798, 8.447], [1.657, 8.867, 5.968], [5.261, 3.991, 6.082], [9.169, 4.939, 15.096], [8.378, 5.845, 10.61], [4.925, 9.466, 16.78], [4.216, 2.88, 5.457], [6.384, 8.001, 11.695], [7.422, 9.173, 11.267], [7.843, 4.944, 16.035], [3.665, 2.974, 10.112], [1.594, 2.156, 5.851], [10.28, 0.24, 6.204], [2.362, 7.375, 8.875], [4.956, 7.988, 9.578], [2.873, 4.904, 13.146], [8.092, 7.309, 8.392], [8.392, 1.421, 9.152], [1.828, 9.758, 13.112], [7.1, 1.927, 11.32], [3.715, 9.208, 7.649], [8.949, 4.617, 11.487], [8.722, 8.446, 10.659], [5.203, 6.975, 6.008], [7.776, 4.296, 12.536], [8.313, 3.641, 7.976], [7.664, 9.989, 12.63], [1.186, 10.155, 14.648], [0.012, 2.103, 8.001], [10.443, 6.848, 9.414], [4.516, 6.73, 7.447], [3.172, 1.799, 6.128], [5.078, 5.465, 5.382], [3.427, 1.845, 7.739], [2.539, 2.398, 12.546], [9.52, 3.535, 10.341], [3.462, 0.288, 5.571], [4.916, 3.97, 7.694], [4.571, 1.034, 11.805], [6.745, 10.15, 10.148], [9.313, 2.744, 8.87], [2.504, 3.453, 13.711], [0.502, 9.185, 8.309], [7.864, 1.567, 13.951], [4.481, 4.427, 21.742], [2.004, 2.672, 23.5], [4.813, 6.177, 23.554], [10.063, 2.67, 23.554], [2.005, 6.174, 23.5], [6.034, 1.708, 17.426], [1.625, 4.394, 19.448], [3.37, 9.674, 22.027], [7.253, 9.675, 23.498], [5.958, 7.923, 23.128], [0.707, 4.419, 23.129], [4.481, 0.925, 21.743], [1.953, 7.924, 21.541], [0.706, 7.92, 23.128], [0.492, 8.031, 17.631], [8.358, 0.746, 17.921], [0.709, 0.92, 23.13], [8.621, 9.673, 22.026], [0.874, 6.083, 15.108], [7.874, 6.2, 19.87], [9.733, 0.921, 21.742], [4.498, 2.788, 18.388], [7.204, 7.92, 21.541], [3.156, 9.857, 19.957], [2.004, 9.672, 23.5], [8.401, 9.666, 19.91], [7.255, 6.176, 23.501], [4.207, 9.721, 14.229], [0.403, 0.842, 17.848], [7.071, 4.419, 19.357], [3.457, 0.836, 17.899], [5.812, 9.805, 19.324], [1.935, 4.459, 16.215], [1.641, 7.784, 19.446], [3.37, 6.176, 22.027], [5.956, 0.923, 23.129], [4.812, 9.673, 23.554], [7.251, 2.672, 23.498], [6.622, 8.274, 16.409], [9.773, 9.651, 18.209], [10.064, 6.171, 23.552], [1.953, 4.423, 21.544], [5.878, 2.638, 19.821], [8.62, 2.67, 22.028], [8.621, 6.171, 22.026], [4.81, 2.676, 23.555], [3.284, 8.075, 18.298], [0.607, 2.634, 19.637], [2.908, 3.901, 17.859], [9.731, 4.419, 21.743], [0.603, 9.604, 19.7], [3.371, 2.675, 22.026], [7.203, 0.922, 21.542], [8.393, 2.746, 19.697], [5.956, 4.424, 23.13], [9.692, 2.568, 18.015], [7.201, 4.425, 21.544], [8.979, 2.32, 16.137], [1.953, 0.925, 21.542], [9.732, 7.922, 21.74], [7.072, 8.041, 19.466], [0.45, 4.091, 17.494], [3.198, 6.046, 19.796], [7.002, 0.958, 19.393], [3.166, 2.569, 19.93], [4.482, 7.925, 21.74], [10.063, 9.671, 23.553], [1.819, 0.905, 19.411], [7.272, 6.471, 15.933], [4.016, 0.477, 15.724], [5.724, 7.318, 18.141], [4.117, 6.392, 18.244], [8.105, 4.408, 17.586], [3.898, 8.919, 11.745], [3.186, 7.37, 13.698], [0.944, 3.73, 14.345], [3.231, 3.269, 15.162], [0.63, 6.081, 19.598], [5.341, 5.812, 13.864], [6.45, 4.482, 13.644], [8.086, 8.416, 17.758], [4.202, 9.616, 18.474], [5.58, 1.364, 14.872], [9.064, 0.398, 13.244], [7.399, 1.364, 15.882], [5.269, 4.776, 18.445], [7.458, 9.987, 15.724], [1.052, 10.317, 11.431], [6.054, 1.579, 12.832], [2.114, 0.86, 15.186], [2.774, 6.218, 16.818], [1.472, 7.393, 16.244], [10.105, 10.335, 14.588]]}, "run_times": ["melt and quench of 2 cells with the learned potential PET-MAD, 64 runs (166 atoms): 2,433 to 7,485 s each on 4 vCPUs (AMD EPYC, Intel Xeon).", "r²SCAN relaxation, 128 runs (166 atoms): 93 to 1,123 s each on 16 vCPUs (AMD EPYC, Intel Xeon).", "HSE06 single point, 4 runs (166 atoms): 483 to 681 s each on 16 vCPUs (AMD EPYC)."]}